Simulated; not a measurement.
{"formula": "Cs2USeBr5", "space_group": "I4mm", "property": "electric field gradients and quadrupole couplings", "method": {"name": "r²SCAN+U (U = 1 eV on uranium)", "program": "dft", "known_error": "In our tests on 74 crystals, none a known magnet or with a U, 83 quadrupole couplings lay typically 10% from the measured ones, but small ones can be far off, and in four salts with nearly degenerate d orbitals Fe's Mössbauer splittings were mostly 1.6 to 3 times too large."}, "notes": ["The gradients are for atoms at rest. Vzz is the tensor's principal value of largest size. A coupling is the size of eQVzz/h, for the isotope's tabulated quadrupole moment Q (Stone, IAEA, INDC(NDS)-0833, 2021). A site's number counts its element's sites in the structure's order.", "Spin–orbit coupling is left out, which can move the gradients at and beside U. In our tests it moved some heavy elements' by next to nothing, and Bi's in Bi₂Se₃ by over half.", "The gradients are those of the magnetic state, whose order, uneven filling of the orbitals or slight distortion can give a site a gradient or an asymmetry that the structure's symmetry forbids. Where it makes a site's atoms differ, the largest is given. An NQR line leaves out the hyperfine field of that order, which would split it.", "The remaining notes are on the crystal's structure and ground state.", "The ground state's moments on uranium are the spins alone, without the orbital moments that spin–orbit coupling brings. The real moments on uranium, and their order, may be quite different, or they may vanish.", "In our tests on UO₂, CeO₂ and CeF₃, the gap in r²SCAN+U was about 1 to 3 eV too narrow (against the measured gaps in Chen and Kaltsoyannis, J. Phys. Chem. C 126, 11426, 2022; Lukens et al., Chemical Science, 2023; and Itoh et al., Journal of Luminescence, 2009).", "With spin–orbit coupling a gap in r²SCAN+U is usually too narrow, so it needn't be nearer the real one than the gap without.", "r²SCAN+U can choose the wrong magnetic order, or give one to a crystal that really has none."], "caution": "The crystal's structure or ground state is in some doubt; see the notes after the results.", "structure": {"cell": {"a": 7.849, "c": 11.195}, "sites": [["Cs", "4b", 0, 0.5, 0], ["U", "2a", 0, 0, 0.241], ["Se", "2a", 0, 0, 0.0135], ["Br", "2a", 0, 0, 0.4882], ["Br", "8c", 0.2487, 0.2487, 0.2507]], "relaxed_in": "r²SCAN+U (U = 1 eV on uranium)", "starting_structure": "a calculated one from the Alexandria database"}, "values": {"sites": {"Cs": {"Vzz_1e21_V_per_m2": -2.22, "asymmetry": 0.1, "isotope": "133Cs", "quadrupole_coupling_size_MHz": 0.184, "highest_NQR_line_MHz": 0.039}, "U": {"Vzz_1e21_V_per_m2": null}, "Se": {"Vzz_1e21_V_per_m2": 0.95, "asymmetry": 0.0}, "Br1": {"Vzz_1e21_V_per_m2": 12.1, "asymmetry": 0.0, "Vzz_axis": "along c (towards a neighbouring U)", "isotope": "79Br", "quadrupole_coupling_size_MHz": 90.4, "highest_NQR_line_MHz": 45.2}, "Br2": {"Vzz_1e21_V_per_m2": 8.37, "asymmetry": 0.37, "Vzz_axis": "towards a neighbouring U", "isotope": "79Br", "quadrupole_coupling_size_MHz": 62.5, "highest_NQR_line_MHz": 31.9}}}, "ground_state": {"method": "r²SCAN+U", "program": "dft", "energy_above_hull_meV_per_atom": 70, "magnetic_order": "antiferromagnetic"}, "notes_on_the_results": {"notes": ["In 10²¹ V/m², Vzz comes out as −8.51 (asymmetry 0.00) at U. That isn't given as a value, since the f shell may be partly filled, and this calculation can't be relied on for which of its orbitals are filled.", "By Löwdin's projections, Br1's p orbital along the axis of Vzz holds 1.66 electrons, and the two across it 1.80 each on average; Br2's p orbital along the axis of Vzz holds 1.68 electrons, and the two across it 1.79 each on average. These counts move charge from anions to cations, so they compare only between sites with like neighbours, and to about 0.03 electron. In our tests an imbalance of under 0.2 electron followed the gradient poorly.", "The remaining notes are on the crystal's structure and ground state.", "The electrons with a U may settle in several states, and this is the lowest that a search found in this cell."]}, "run_times": {"this_property": ["r²SCAN+U single point with electric field gradients (18 atoms, 64 k-points, spin-polarised): 35 s on 16 vCPUs (Intel Xeon).", "r²SCAN+U single point (18 atoms, 64 k-points, spin-polarised): 22 s on 16 vCPUs (AMD EPYC).", "Together these used 15 vCPU-minutes."]}}